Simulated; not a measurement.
{"formula": "MgFePd2", "space_group": "P4/mmm", "property": "Bader charges", "method": {"name": "r²SCAN, with Bader's analysis of the density", "program": "our DFT code", "known_error": "In our tests on over 100 crystals, our DFT code's and VASP's mean charges of an element differed by 0.01 e in the median, and by about 0.3 e at most, in perchlorates, where our DFT code's match a calculation with all the electrons."}, "notes": ["A Bader charge is not an oxidation state: in a salt it's usually smaller, and in an alloy it also counts how the atoms share the space.", "Our own script averages the atoms' charges, and gives any maximum of the density on a bond between two like atoms of a non-metal or metalloid to those atoms.", "Electrons between the atoms, as in an electride, count as an atom's unless the density has a maximum there.", "The remaining notes are on the crystal's structure and ground state.", "r²SCAN puts the magnetic metals Cr, Fe and Co too low in energy beside many of their compounds, so one that has been made can seem unstable, most of all where that element is among its competing phases.", "r²SCAN can give a metal moments that are too large, or that the real one lacks, and can choose the wrong order."], "caution": "The crystal's structure or ground state is in some doubt; see the notes after the results.", "values": {"mean_charges_e": {"Mg": 1.57, "Fe": 0.71, "Pd": -1.14}, "mean_basin_volumes_Å3": {"Mg": 5.7, "Fe": 10.9, "Pd": 21.6}}, "structure": {"cell": {"a": 2.965, "c": 6.784}, "sites": [["Mg", "1a", 0, 0, 0], ["Fe", "1b", 0, 0, 0.5], ["Pd", "2h", 0.5, 0.5, 0.2678]], "relaxed_in": "r²SCAN", "starting_structure": "a calculated one from the Alexandria database"}, "ground_state": {"method": "r²SCAN", "program": "our DFT code", "energy_above_hull_meV_per_atom": 65, "magnetic_order": "antiferromagnetic", "kind_of_order_is_decided_in_this_method": false}, "notes_on_the_results": {"notes": ["The remaining notes are on the crystal's structure and ground state.", "The magnetic order is undecided, since the lowest states are too close to rank with confidence."]}, "run_times": {"this_property": ["Our DFT code, r²SCAN single point with Bader charges (8 atoms, 1,936 k-points, spin-polarised): 22 s on 16 vCPUs (AMD EPYC)."]}}